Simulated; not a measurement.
{"formula": "MnSc2Se4", "space_group": "C2/m", "property": "phonon spectrum", "method": {"name": "harmonic phonons by finite displacements in r²SCAN", "program": "The DFT code for the forces and phonopy 4.13 for the interpolation, with our own scripts for the force constants and sums", "known_error": "In our tests of r²SCAN on magnetic insulators, mostly with a U, the highest optical frequency at Γ, without any longitudinal shift, was typically 1% from the measured one and at worst 35% (17 crystals), and the entropy, which lacks the spins' part, up to 22% too low (4)."}, "notes": ["The force constants are from frozen waves at 6 distinct wavevectors, on a superlattice that is at least 7 Å across.", "The LO–TO splitting is from Born charges and ε∞ found by perturbation theory with PBEsol+U, on the crystal as relaxed in PBEsol+U, with a U of 3.9 eV on Mn, so the longitudinal modes and the highest frequency are less sure than the rest.", "The optical frequencies at Γ are without the shift of the longitudinal modes.", "On a superlattice under 10 Å across the displacements may be off by 5% or more, since it has few of the long waves on which they rest.", "The sums over the modes are given whether or not the crystal survives to each temperature, and leave out anharmonicity, thermal expansion and the spins' part.", "An instability between the calculated wavevectors could be missed, as could a weak one to a uniform strain.", "The Debye temperature is that of a Debye spectrum with the same mean frequency, and can lie far from the usual one, which rests on the sound waves.", "The dispersion's lines are in the reciprocal axes of the conventional cell, and run from Γ up to the wave that doubles the primitive cell. A point with * is interpolated, which is least sure for the lowest branches, and can make a real mode imaginary. At ζ = 0 the longitudinal modes have their shift for that direction. On a superlattice under 10 Å across, a low mode with * can be off by half or more, as one was in our test of HfVGe.", "Wavevectors q are in the reciprocal axes of the conventional cell.", "The remaining notes are on the crystal's structure and ground state.", "r²SCAN can choose the wrong magnetic order, or give one to a crystal that really has none."], "caution": "Some of these results are doubtful; see the notes after them.", "values": {"has_imaginary_modes": false, "highest_frequency_cm-1": 311, "optical_frequencies_at_gamma_cm-1": [83, 101, 102, 129, 129, 131, 135, 136, 147, 149, 179, 187, 189, 192, 206, 212, 276, 292], "highest_longitudinal_frequency_at_gamma_cm-1": 308, "frequencies_at_zone_boundary_cm-1": {"q = (1, 0, 0)": [45, 56, 70, 79, 89, 108, 115, 124, 128, 134, 137, 151, 168, 182, 183, 188, 193, 198, 231, 286, 311], "q = (1, 0, 1/2)": [45, 49, 84, 84, 85, 102, 103, 110, 128, 141, 142, 157, 179, 179, 185, 190, 191, 236, 241, 278, 279], "q = (0, 0, 1/2)": [56, 65, 68, 80, 102, 108, 111, 116, 129, 130, 144, 152, 165, 176, 185, 191, 191, 226, 241, 283, 299], "q = (1/2, 1/2, 1/2)": [83, 97, 98, 104, 106, 122, 128, 128, 134, 139, 147, 151, 167, 179, 188, 193, 196, 208, 212, 280, 287], "q = (1/2, 1/2, 0)": [87, 93, 98, 110, 119, 119, 124, 127, 135, 145, 156, 158, 172, 178, 179, 206, 210, 218, 229, 263, 264]}, "dispersion_cm-1": {"(ζ, 0, 0)": {"ζ = 0": [0, 0, 0, 83, 101, 102, 129, 129, 131, 135, 136, 149, 171, 179, 187, 192, 198, 212, 217, 276, 307], "ζ = 1/4*": [15, 17, 30, 82, 102, 103, 122, 128, 131, 135, 136, 152, 171, 178, 187, 192, 197, 206, 222, 278, 307], "ζ = 1/2*": [29, 34, 57, 78, 100, 105, 114, 126, 129, 135, 137, 156, 168, 178, 187, 192, 194, 200, 227, 281, 309], "ζ = 3/4*": [40, 48, 73, 78, 88, 107, 115, 124, 128, 134, 137, 155, 167, 179, 188, 188, 193, 198, 230, 284, 311], "ζ = 1": [45, 56, 70, 79, 89, 108, 115, 124, 128, 134, 137, 151, 168, 182, 183, 188, 193, 198, 231, 286, 311]}, "(0, ζ, 0)": {"ζ = 0": [0, 0, 0, 84, 101, 102, 129, 129, 131, 135, 145, 147, 149, 179, 187, 189, 206, 212, 275, 276, 292], "ζ = 1/4*": [54, 55, 95, 101, 113, 117, 126, 128, 136, 137, 139, 152, 152, 177, 185, 204, 207, 222, 253, 264, 277], "ζ = 1/2*": [90, 93, 93, 110, 118, 120, 121, 130, 136, 142, 153, 163, 175, 175, 176, 206, 210, 222, 226, 262, 265], "ζ = 3/4*": [70, 82, 84, 92, 108, 115, 123, 131, 141, 144, 149, 155, 160, 173, 178, 203, 211, 220, 249, 258, 271], "ζ = 1": [45, 56, 70, 79, 89, 108, 115, 124, 128, 134, 137, 151, 168, 182, 183, 188, 193, 198, 231, 286, 311]}, "(0, 0, ζ)": {"ζ = 0": [0, 0, 0, 83, 101, 102, 129, 129, 132, 135, 136, 149, 153, 179, 187, 192, 194, 212, 264, 276, 304], "ζ = 1/8*": [19, 20, 35, 83, 100, 102, 122, 129, 130, 135, 140, 150, 155, 180, 188, 191, 192, 212, 262, 278, 303], "ζ = 1/4*": [38, 38, 65, 80, 94, 102, 118, 124, 129, 133, 144, 151, 162, 177, 189, 190, 192, 213, 256, 281, 301], "ζ = 3/8*": [51, 54, 75, 80, 97, 102, 114, 120, 129, 131, 145, 152, 167, 172, 188, 190, 192, 220, 247, 283, 299], "ζ = 1/2": [56, 65, 68, 80, 102, 108, 111, 116, 129, 130, 144, 152, 165, 176, 185, 191, 191, 226, 241, 283, 299]}}, "density_of_states": {"bin_width_cm-1": 20, "percent_of_modes": [0, 1, 2, 5, 11, 11, 17, 11, 10, 9, 8, 4, 3, 6, 3, 0]}, "mean_frequency_cm-1": 157, "mean_frequency_by_element_cm-1": {"Mn": 128, "Sc": 202, "Se": 141}, "debye_temperature_of_the_mean_frequency_K": 300, "widest_gap_cm-1": 0, "zero_point_energy_meV_per_atom": 29.1, "vibrational_free_energy_meV_per_atom": {"50 K": 29, "100 K": 25, "200 K": 5, "298 K": -26, "600 K": -164, "1000 K": -406}, "vibrational_entropy_J_per_K_mol_atoms": {"50 K": 3.4, "100 K": 11.8, "200 K": 25.5, "298 K": 34.7, "600 K": 51.6, "1000 K": 64.2}, "isochoric_heat_capacity_J_per_K_mol_atoms": {"50 K": 7.6, "100 K": 16.6, "200 K": 22.2, "298 K": 23.6, "600 K": 24.6, "1000 K": 24.8}, "isochoric_specific_heat_at_298_K_J_per_g_K": 0.359, "mean_on_site_force_constant_N_per_m": {"Mn": 61, "Sc": 120, "Se": 103}, "rms_displacement_along_one_axis_at_298_K_Å": {"Mn": 0.113, "Sc": 0.092, "Se": 0.088}, "rms_displacement_along_one_axis_at_0_K_Å": {"Mn": 0.053, "Sc": 0.047, "Se": 0.042}, "rms_displacement_by_axis_at_298_K_Å": {"Mn": {"a": 0.108, "b": 0.12, "c": 0.12}, "Sc": {"a": 0.095, "b": 0.089, "c": 0.089}, "Se": {"a": 0.09, "b": 0.087, "c": 0.087}}}, "structure": {"cell": {"a": 14.194, "b": 3.839, "c": 6.692, "beta": 117.64}, "sites": [["Mn", "2a", 0, 0, 0], ["Sc", "4i", 0.2634, 0, 0.2758], ["Se", "4i", 0.1221, 0, 0.4443], ["Se", "4i", 0.3684, 0, 0.0244]], "relaxed_in": "r²SCAN", "starting_structure": "a calculated one from the Alexandria database"}, "ground_state": {"method": "r²SCAN", "program": "dft", "energy_above_hull_meV_per_atom": 15, "magnetic_order": "antiferromagnetic"}, "notes_on_the_results": {"notes": ["Those differ slightly, which adds to the error of any difference between the runs, and can by itself fail a check.", "The zone's boundary is listed only where a wave doubles the cell. The softest mode there has 72% of its kinetic energy on Se and 28% on Sc, and moves the atoms mostly along b.", "The spectrum has no gap wider than 6 cm⁻¹.", "The forces are those of its calculated antiferromagnetic order at 0 K.", "The remaining notes are on the crystal's structure and ground state.", "The crystal lies 15 meV per atom above another structure of this formula, one from the Materials Project in space group Fd-3m.", "Without a U, the gap in r²SCAN of a compound with moments on an open d shell can be several times too narrow."]}, "run_times": {"this_property": ["r²SCAN single point, 65 runs (spin-polarised): from 16 s (14 atoms, 96 k-points) to 56 s (28 atoms, 48 k-points) on 16 vCPUs, summing to 39 min.", "PBEsol+U single point (14 atoms, 30 k-points, spin-polarised): 10 s on 4 vCPUs (AMD EPYC).", "PBEsol+U single point (14 atoms, 112 k-points, spin-polarised): 12 s on 16 vCPUs (AMD EPYC).", "PBEsol+U relaxation, 2 runs (14 atoms, spin-polarised): 6 s (30 k-points, 6 steps) and 11 s (70 k-points, 2 steps) on 16 vCPUs (AMD EPYC).", "PBEsol+U single point with band energies, 2 runs (14 atoms, 112 k-points, spin-polarised): 12 s (bands at 22 k-points) and 29 s (bands at 128 k-points) on 16 vCPUs (AMD EPYC).", "PBEsol+U DFPT permittivity and Born charges with their ground state (14 atoms, 72 k-points, 144-point k-mesh for the field's response in a reduced basis, spin-polarised): 11 min on 16 vCPUs (AMD EPYC).", "PBEsol+U DFPT permittivity and Born charges with their ground state (14 atoms, 288 k-points, further k-points of its own for the field's response, spin-polarised): 3.0 min on 16 vCPUs (AMD EPYC).", "phonopy, phonon spectrum and thermal properties from given force constants (7 atoms): 3 s on 4 vCPUs (Intel Xeon).", "phonopy, phonon density of states from given force constants (7 atoms): 2 s on 4 vCPUs (Intel Xeon).", "phonopy, phonon dispersion from given force constants (7 atoms): 1 s on 4 vCPUs (Intel Xeon).", "Together these used 15 vCPU-hours."]}}